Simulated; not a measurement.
{"formula": "GeO2", "space_group": "Pna2_1", "property": "piezoelectric response", "method": {"name": "r²SCAN, from the Berry phases and stresses of strained cells, the Born charges and the vibrations at Γ, at 0 K", "program": "dft", "known_error": "In our tests of r²SCAN on three crystals like wurtzite, d₃₃ was 2 to 20% from the measured one, and a soft crystal's coefficients, or those whose electrons' and atoms' parts largely cancel, can be much further off."}, "notes": ["The coefficients are the independent ones of one domain, in Voigt's notation, with x along a and y in the plane of a and b. e is for a held strain, and d for a free crystal. Both change sign in the inverted crystal.", "The remaining notes are on the crystal's structure and ground state.", "The gap in r²SCAN is typically 20 to 30% too narrow, by our tests."], "structure": {"cell": {"a": 5.147, "b": 7.116, "c": 5.051}, "sites": [["Ge", "4a", 0.0668, 0.1247, 0], ["O", "4a", 0.0287, 0.08, 0.3379], ["O", "4a", 0.1111, 0.674, 0.4196]], "relaxed_in": "r²SCAN", "starting_structure": "a calculated one from the Alexandria database"}, "values": {"largest_longitudinal_e_C_per_m2": 0.41, "largest_longitudinal_d_pC_per_N": 8.7, "largest_shear_d_pC_per_N": 14.4, "size_of_hydrostatic_d_pC_per_N": 5.6, "largest_longitudinal_g_mV_m_per_N": 167, "largest_thickness_coupling_k2_percent": 6.5, "largest_shear_thickness_coupling_k2_percent": 7.6, "largest_clamped_film_e31f_C_per_m2": 0.28, "largest_harvesting_figure_GPa": 1.8, "e_C_per_m2": {"e15": -0.12, "e24": -0.2, "e31": 0.18, "e32": -0.18, "e33": 0.41}, "d_pC_per_N": {"d15": -9.0, "d24": -5.1, "d31": 5.2, "d32": -8.2, "d33": 8.7}, "elastic_constants_GPa": {"C11": 45.0, "C12": 12.5, "C13": 5.3, "C22": 38.8, "C23": 8.6, "C33": 52.1, "C44": 39.8, "C55": 13.2, "C66": 25.6}}, "ground_state": {"method": "r²SCAN", "program": "dft", "energy_above_hull_meV_per_atom": 73, "magnetic_order": "none"}, "notes_on_the_results": {"notes": ["The longitudinal e is largest in size along c, at +0.41 C/m². Of that, −0.30 comes from the electrons with the atoms held, and +0.71 from the atoms' shifts, to which the vibration at 553 cm⁻¹ (56% O and 44% Ge, by kinetic energy) gives +0.45.", "A plate's most nearly longitudinal thickness vibration has a coupling k² of up to 6.5%, with the plate's normal along c. Along it, the static permittivity with the cell held is 5.2, and the stiffness against stretching is 52 GPa. A shear thickness vibration's k² is up to 7.6%, with the normal along (x, y, z) = (0.00, 0.53, 0.85). Its motion is along (x, y, z) = (0.00, 0.78, −0.62), with an e of 0.28 C/m² in size and a stiffness at zero field of 21.8 GPa. The static permittivity along that normal is 5.0.", "In a film that its substrate holds in the plane, the transverse coefficient e₃₁,f, which is the charge on its faces for a stretch in the plane, is up to 0.28 C/m² in size, with the film's normal along (x, y, z) = (0.00, 0.86, 0.51). With that normal, e₃₁,f is +0.28 C/m² for a stretch along (x, y, z) = (0.00, −0.51, 0.86), against +0.14 for one across that. Of the +0.28, −0.18 comes from the electrons with the atoms held, and +0.46 from the atoms' shifts. The harvesting figure e₃₁,f²/ε is up to 1.8 GPa, with the normal along (x, y, z) = (0.00, 0.86, 0.50), where the film's relative permittivity is 4.8.", "In size, the largest longitudinal d is 8.7 pC/N, along c. The largest voltage coefficient g of a plate with electrodes on its faces, which is d over the free crystal's permittivity, both along its normal, is 167 mV m/N, along c. The largest shear coefficient of any cut is 14.4 pC/N in size, with the field along (x, y, z) = (0.56, 0.00, 0.83), and the shear in the plane normal to the field. The hydrostatic coefficient, which is the polarisation that an equal pressure on all sides gives, is 5.6 pC/N in size. For a field along the polar axis, in whichever sense gives the larger result, the least of the three principal strain coefficients is −8.2 pC/N.", "The remaining notes are on the crystal's structure and ground state.", "The crystal lies 73 meV per atom above another structure of this formula, one from the Materials Project in space group P4_2/mnm."]}, "run_times": {"this_property": ["r²SCAN DFPT Γ-point phonons, permittivity and Born charges with their ground state (12 atoms, 72 k-points, further k-points of its own for the field's response): 45 s on 16 vCPUs (Intel Xeon).", "r²SCAN single point with Berry-phase polarisation, 7 runs (12 atoms, 100 k-points): 18 to 24 s each on 4 vCPUs (Intel Xeon), summing to 2.5 min.", "Together these used 22 vCPU-minutes."]}}